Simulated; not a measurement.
{"formula": "Cu2CoF6", "space_group": "Cc", "property": "magnetic ground state among collinear orders", "method": {"name": "r²SCAN+U (U = 2.3 eV on Co)", "program": "dft", "known_error": "On oxides and halides with a U in our tests, it told rightly whether a magnet has a net moment or is an antiferromagnet in 158 of 184, missed measured ordered moments by 0.3 μB on average, and gave an order to 10 of 11 that really have none. Its competing phases and elements may have used any of our builds. Put on one zero, their energies agreed within 0.13 meV per atom in nine of ten, but about one magnetic run in fifty ended in another state."}, "notes": ["The moments are spins alone, and a site's is that within a sphere whose radius is about 0.4 of its atom's shortest bond.", "A label such as Cu2 counts that element's sites, in the structure's order.", "With a U, an order of the d orbitals can distort a crystal far more than it really does."], "caution": "Some of these results are doubtful; see the notes after them.", "structure": {"cell": {"a": 8.844, "b": 10.19, "c": 5.039, "beta": 110.95}, "sites": [["Cu", "4a", 0, 0.0965, 0], ["Cu", "4a", 0.2231, 0.403, 0.7698], ["Co", "4a", 0.361, 0.0962, 0.6315], ["F", "4a", 0.0007, 0.2759, 0.0346], ["F", "4a", 0.0005, 0.4415, 0.5499], ["F", "4a", 0.2226, 0.0568, 0.2189], ["F", "4a", 0.2238, 0.2234, 0.7384], ["F", "4a", 0.2652, 0.4113, 0.3125], ["F", "4a", 0.4581, 0.4112, 0.9563]], "relaxed_in": "r²SCAN+U (U = 2.3 eV on Co)", "starting_structure": "a calculated one from the Alexandria database"}, "values": {"magnetic_order": "antiferromagnetic", "kind_of_order_is_decided_in_this_method": true, "net_moment_μB_per_formula_unit": 0.0, "site_moments_μB": {"Cu2": [0.74, -0.74], "Cu1": [0.74, -0.74], "Co": [2.6, -2.6], "F3": [0.05, -0.05], "F2": [0.05, -0.05], "F4": [0.03, -0.03], "F1": [0.03, -0.03]}, "list_of_orders": [{"order": "the ground state's order (spins opposed in all of the Cu1–Cu2 pairs at 3.02 Å, all of the Co–Cu1 pairs at 3.49 Å, all of the Co–Cu2 pairs at 3.49 Å, all of the Co–Cu1 pairs at 3.61 Å and none at 3.63 Å)", "energy_meV_per_magnetic_atom": -24}, {"order": "spins opposed in all of the Cu1–Cu2 pairs at 3.02 Å, all of the Co–Cu1 pairs at 3.49 Å, all of the Co–Cu2 pairs at 3.49 Å, none of the Co–Cu1 pairs at 3.61 Å and all at 3.63 Å", "energy_meV_per_magnetic_atom": -24}, {"order": "spins opposed in half of the Cu1–Cu2 pairs at 3.02 Å, all of the Co–Cu1 pairs at 3.49 Å, all of the Co–Cu2 pairs at 3.49 Å, all of the Co–Cu1 pairs at 3.61 Å and half at 3.63 Å", "energy_meV_per_magnetic_atom": -23}, {"order": "Co opposed to Cu (spins opposed in none of the Cu1–Cu2 pairs at 3.02 Å, all of the Co–Cu1 pairs at 3.49 Å, all of the Co–Cu2 pairs at 3.49 Å, all of the Co–Cu1 pairs at 3.61 Å and all at 3.63 Å)", "energy_meV_per_magnetic_atom": -21}, {"order": "parallel spins", "energy_meV_per_magnetic_atom": 0}]}, "ground_state": {"method": "r²SCAN+U", "program": "dft", "energy_above_hull_meV_per_atom": 85}, "notes_on_the_results": {"notes": ["By their coarse meshes of k-points, the list's energies can be several meV off.", "The crystal's structure is within 0.1 Å of space group C2/c.", "The crystal's relaxation began in space group C2/c with 18 atoms in the primitive cell, and didn't keep that symmetry.", "Spins are opposed in all of the Cu1–Cu2 pairs at 3.03 Å and in all of the Co–Co pairs at 3.19 Å. The spins form alternating (010) layers, 2.0 to 3.1 Å apart.", "This is the lowest state found from 17 collinear starts. The list's distances and energies, per Cu or Co atom, are from rougher runs with fewer k-points, on the structure relaxed from parallel spins. With the two compared states relaxed and with the full k-points, this state lies 27 meV per Cu or Co atom below parallel spins. The list leaves out further states, from −22 up.", "The electrons with a U may settle in several states, and this is the lowest that a search found in this cell. The orbitals with a U have less symmetry than the starting structure, and the atoms were free to follow.", "The crystal has moments on Cu, which has no U, and in our tests on such compounds the gap in r²SCAN+U was typically a third of HSE06's."]}}